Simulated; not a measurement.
{"formula": "HfNi4P2", "space_group": "P4_2/mnm", "property": "electric field gradients and quadrupole couplings", "method": {"name": "r²SCAN", "program": "our DFT code", "known_error": "In our tests on 74 crystals, 83 quadrupole couplings of various elements lay typically 10% from the measured ones, and within 25% four times in five, though small ones can be far off."}, "notes": ["The gradients are for atoms at rest. Vzz is the tensor's principal value of largest size. A coupling is the size of eQVzz/h, for the isotope's tabulated quadrupole moment Q (Stone, IAEA, INDC(NDS)-0833, 2021).", "Spin–orbit coupling is left out, which can move the gradients at and beside Hf. In our tests it moved some heavy elements' by next to nothing, and Bi's in Bi₂Se₃ by over half.", "The gradient at Ni is less sure than the known error says. In our repeats of gradients over 0.3 × 10²¹ V/m² that passed our other checks, our DFT code's and VASP's sizes differed by over a quarter at 17 of 48 sites of Ni and 12 of 44 of Ir, against 4% of all others."], "caution": "Some of these results are doubtful; see the notes after them.", "values": {"sites": {"Hf": {"Vzz_1e21_V_per_m2": -9.23, "asymmetry": 0.72, "Vzz_axis": "at right angles to c (towards a neighbouring P)", "isotope": "177Hf", "quadrupole_coupling_size_MHz": 752, "highest_NQR_line_MHz": 152}, "Ni": {"Vzz_1e21_V_per_m2": -2.33, "asymmetry": 0.56, "isotope": "61Ni", "quadrupole_coupling_size_MHz": 9.14, "highest_NQR_line_MHz": 4.81}, "P": {"Vzz_1e21_V_per_m2": 0.76, "asymmetry": 0.01}}}, "structure": {"cell": {"a": 6.874, "c": 3.53}, "sites": [["Hf", "2a", 0, 0, 0], ["Ni", "8i", 0.1672, 0.5833, 0], ["P", "4f", 0.2805, 0.2805, 0]], "relaxed_in": "r²SCAN", "starting_structure": "a calculated one from the Materials Project"}, "ground_state": {"method": "r²SCAN", "program": "our DFT code", "energy_above_hull_meV_per_atom": 0, "magnetic_order": "none"}, "notes_on_the_results": {"notes": ["At Ni and P, a coarser mesh of k-points may change the gradient by up to a quarter, or by 0.04 × 10²¹ V/m² where it is small."]}, "run_times": {"this_property": ["Our DFT code, r²SCAN single point with electric field gradients (14 atoms, 1,152 k-points): 13 s on 16 vCPUs (AMD EPYC).", "Our DFT code, r²SCAN single point with electric field gradients (14 atoms, 504 k-points): 29 s on 4 vCPUs (AMD EPYC).", "Together these used 5.4 vCPU-minutes."]}}